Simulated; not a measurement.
{"material": "amorphous SiO₂/largely crystalline HfO₂ with an oxide layer of 75% Lu and 25% Ba", "family": "dipole layers between amorphous silica and largely crystalline hafnia", "design": {"dopant": "Lu", "codopant": "Ba", "share": 25}, "added_cations_1e14_per_cm2": {"Ba": 1.81, "Lu": 5.44}, "method": "Learned potentials made this structure. NEP89 quenched the two films, and PET-MAD relaxed them, and then, with every mass set to 25 u, melted the middle of the stack at 5000 K, held it at 3200 K for 4.5 ps, cooled it to 1400 K in 9 ps and then to 100 K, and relaxed it. r²SCAN at 500 eV (PAW, Γ point, dipole correction) then relaxed it for up to 12 steps, towards 0.12 eV/Å. Atoms tagged 0 stayed where the potentials put them, and those tagged 2 moved as one body. The undoped stacks' and crystalline oxides' values were calculated beforehand in the DFT code, with the same PAW files. A threshold shift is the vacuum step of a blank, which is the same stack with a layer of HfO₂, less this stack's.", "check_against_measurements": "This method missed its check: for six elements, differences between mean shifts were 0.32 V off, where 0.25 was allowed and predicting no change gives 0.44. That supports a large change's direction, and not its size. The other quantities are unchecked. No measured shift was compared for Ba. No measured shift was compared for Lu.", "limits": "There is no silicon channel, gate metal or fixed charge, and the layer was put at the interface by hand. The potentials have no explicit long-range electrostatics. PET-MAD's energies favour large dipoles more than r²SCAN's do, so it probably exaggerates differences between layers. The slab's free faces can set its gap. The melt's height is fixed by an assumed volume for each oxide, which the added thickness mostly repeats.", "note": "This is one small glass. Its step scatters from glass to glass by 0.6 to 1.2 V, depending on the layer, so only the mean of many is a prediction. A state's shares are as the DFT code divides it among the atoms, and another division would give other shares.", "zero_of_the_shifts": "The blank only adds HfO₂ to HfO₂, which should shift nothing, yet its vacuum step lies 0.26 ± 0.05 V from that of the stack with no layer, for an unknown cause. So the zero of these shifts is unsure by about that much, and those from the blank were mostly more negative than the measured ones.", "threshold_shift_of_all_cells_V": {"mean": -0.548, "standard_error": 0.073, "cells": 128, "mean_from_the_stack_with_no_layer": -0.284}, "r2SCAN": {"vacuum_step_hafnia_less_silica_eV": -2.774, "slab_gap_eV": 2.806, "highest_filled_state_shares": {"O": 0.9, "Si": 0.04, "Hf": 0.0, "Lu": 0.06, "Ba": 0.0}, "lowest_empty_state_shares": {"O": 0.47, "Si": 0.0, "Hf": 0.52, "Lu": 0.0, "Ba": 0.0}, "threshold_shift_V": 0.85, "largest_force_left_eV_per_angstrom": 0.11, "dopants": {"Ba": {"effective_coordination_number": 6.17, "oxygen_bond_angstrom": 2.737, "share_of_its_oxygens_on_Si": 0.29, "share_of_its_oxygens_on_Hf": 0.71}, "Lu": {"effective_coordination_number": 5.19, "oxygen_bond_angstrom": 2.212, "share_of_its_oxygens_on_Si": 0.42, "share_of_its_oxygens_on_Hf": 0.58}}, "Si_O_Si_bridges": 42, "oxygens_on_one_Si": 12, "O_O_bonds": 0}, "structure_from_the_learned_potentials": {"cell_angstrom": [10.5, 10.5, 29.0], "elements": "O O O O O Si O Si O O O O Si O Si O Si O Si O O O O Si O Si Si Si O Si O O O Si O Si Si O Si Si O O Si O O Si O Si O O O O O O O Si Si O O O O Si O O O O O O Si O O Si O O O O Hf O Hf Hf Hf Hf O O O O O O O Hf O O O O O O Hf O Hf Hf O O O O O O Hf O O O O Hf O Hf O O O Hf O Hf O O O O Hf O O O O O Hf Hf Hf O O Hf Hf O O Hf O Hf Hf Hf O Lu Ba Lu Ba O O Lu O O O O O O Lu O Lu Lu O", "tags": "1110100010101001100111111110100100011111110100100011001110100000010000101121112222212122212111212212111121221121212122222211221222121111121121121111111111111111111", "positions_angstrom": [[4.039, 1.864, 10.142], [3.94, 4.935, 9.599], [5.079, 7.256, 10.495], [7.817, 4.798, 7.896], [10.46, 4.057, 12.079], [1.522, 1.25, 6.146], [5.402, 3.393, 7.639], [4.64, 0.647, 6.277], [6.354, 8.892, 12.934], [2.52, 8.545, 5.325], [4.328, 3.327, 12.249], [1.077, 5.396, 6.626], [4.438, 0.452, 9.37], [9.558, 6.74, 7.857], [8.636, 4.002, 6.74], [9.604, 0.84, 9.158], [3.751, 6.434, 10.335], [3.071, 0.876, 6.031], [10.462, 2.067, 8.499], [3.38, 5.861, 11.847], [2.626, 7.465, 9.647], [7.793, 6.955, 9.635], [5.401, 8.962, 15.916], [9.591, 5.316, 11.522], [9.914, 1.482, 11.643], [1.278, 7.876, 14.731], [7.62, 8.547, 13.857], [1.106, 8.886, 6.043], [5.737, 5.274, 13.154], [4.436, 5.568, 5.644], [0.708, 10.421, 5.583], [0.594, 2.883, 9.743], [4.964, 9.688, 5.643], [10.241, 6.297, 6.438], [1.336, 2.779, 5.54], [10.358, 8.231, 12.127], [4.139, 4.85, 12.877], [8.069, 10.197, 10.966], [3.486, 2.025, 11.697], [9.534, 0.187, 10.66], [10.362, 6.73, 11.536], [9.316, 4.911, 9.988], [2.011, 4.146, 6.172], [0.023, 9.414, 11.02], [1.316, 8.785, 7.669], [4.153, 4.334, 8.124], [1.922, 2.33, 11.896], [5.995, 3.208, 6.115], [0.04, 7.7, 5.66], [4.352, 5.691, 7.265], [5.882, 0.705, 14.425], [1.081, 8.304, 13.175], [7.597, 3.036, 6.009], [9.241, 5.176, 5.771], [3.002, 10.159, 9.3], [0.471, 2.705, 11.342], [7.217, 5.519, 13.706], [9.753, 3.099, 7.481], [8.272, 5.439, 12.485], [5.626, 4.54, 5.25], [3.855, 8.33, 7.564], [4.02, 8.399, 5.935], [4.667, 7.1, 5.198], [5.421, 1.825, 5.511], [1.115, 1.322, 7.69], [5.565, 10.203, 10.193], [2.792, 3.655, 7.525], [5.012, 0.698, 7.861], [2.661, 8.774, 8.587], [3.067, 4.83, 5.13], [3.757, 4.832, 18.758], [8.626, 5.834, 8.826], [5.089, 2.409, 16.468], [3.669, 2.172, 19.114], [2.262, 2.042, 23.868], [5.782, 5.507, 20.226], [3.952, 0.109, 19.639], [3.353, 4.82, 14.247], [7.512, 8.439, 23.441], [2.26, 5.853, 22.346], [0.512, 8.44, 23.444], [0.512, 3.189, 23.443], [7.512, 6.966, 22.053], [9.342, 8.52, 19.7], [0.511, 9.691, 21.859], [2.214, 3.424, 16.786], [0.512, 1.718, 22.054], [5.763, 7.294, 23.867], [0.512, 4.441, 21.861], [8.21, 1.549, 18.67], [9.26, 9.733, 23.815], [2.167, 6.318, 20.196], [2.054, 0.551, 20.352], [7.664, 5.092, 17.638], [9.261, 2.042, 23.867], [9.141, 0.535, 20.205], [4.012, 8.439, 23.445], [7.511, 1.717, 22.053], [4.7, 3.639, 19.902], [5.761, 5.853, 22.345], [7.722, 4.492, 14.899], [9.869, 0.521, 17.806], [3.451, 8.737, 19.317], [6.14, 7.776, 19.055], [2.261, 7.293, 23.87], [7.363, 6.996, 14.5], [5.761, 0.604, 22.343], [9.262, 7.292, 23.869], [5.916, 0.245, 20.232], [0.933, 8.512, 18.337], [4.01, 4.439, 21.862], [0.321, 6.97, 19.504], [7.511, 9.69, 21.858], [4.113, 6.843, 19.392], [4.01, 9.689, 21.86], [0.429, 8.982, 15.63], [2.259, 9.734, 23.818], [2.261, 0.604, 22.344], [0.512, 6.967, 22.054], [9.262, 0.604, 22.342], [5.762, 2.043, 23.868], [5.761, 4.485, 23.82], [3.242, 0.32, 15.515], [9.233, 5.859, 20.259], [7.512, 3.189, 23.444], [4.012, 1.717, 22.055], [3.92, 7.063, 17.442], [4.011, 6.966, 22.057], [7.509, 4.44, 21.86], [2.259, 4.484, 23.82], [7.763, 4.675, 19.614], [9.262, 5.853, 22.345], [7.412, 9.128, 19.783], [7.47, 10.068, 17.969], [5.344, 5.303, 16.228], [9.301, 9.38, 16.636], [3.194, 1.728, 16.932], [9.261, 4.482, 23.817], [8.569, 7.58, 16.958], [6.104, 0.418, 16.306], [5.762, 9.735, 23.817], [0.482, 10.193, 19.347], [6.568, 3.783, 16.452], [4.012, 3.188, 23.445], [2.853, 8.069, 15.041], [3.112, 5.292, 16.204], [1.169, 3.505, 19.282], [4.326, 9.773, 13.976], [6.584, 1.39, 12.083], [8.001, 9.57, 15.111], [8.958, 8.393, 12.954], [6.182, 7.243, 16.83], [3.923, 0.694, 12.467], [4.619, 0.138, 17.742], [0.744, 6.412, 15.221], [9.102, 3.226, 19.2], [6.49, 3.032, 19.157], [2.007, 0.375, 17.953], [9.528, 5.838, 16.363], [0.257, 5.689, 18.027], [3.039, 9.1, 16.998], [6.704, 8.446, 10.636], [7.614, 1.925, 16.76]]}, "structure_after_r2SCAN": {"cell_angstrom": [10.5, 10.5, 29.0], "elements": "O O O O O Si O Si O O O O Si O Si O Si O Si O O O O Si O Si Si Si O Si O O O Si O Si Si O Si Si O O Si O O Si O Si O O O O O O O Si Si O O O O Si O O O O O O Si O O Si O O O O Hf O Hf Hf Hf Hf O O O O O O O Hf O O O O O O Hf O Hf Hf O O O O O O Hf O O O O Hf O Hf O O O Hf O Hf O O O O Hf O O O O O Hf Hf Hf O O Hf Hf O O Hf O Hf Hf Hf O Lu Ba Lu Ba O O Lu O O O O O O Lu O Lu Lu O", "tags": "1110100010101001100111111110100100011111110100100011001110100000010000101121112222212122212111212212111121221121212122222211221222121111121121121111111111111111111", "positions_angstrom": [[4.041, 1.927, 10.058], [3.954, 4.958, 9.595], [5.085, 7.347, 10.358], [7.817, 4.798, 7.896], [10.5, 4.037, 12.054], [1.522, 1.25, 6.146], [5.402, 3.393, 7.639], [4.64, 0.647, 6.277], [6.513, 8.802, 12.823], [2.52, 8.545, 5.325], [4.453, 3.403, 12.141], [1.077, 5.396, 6.626], [4.439, 0.48, 9.36], [9.558, 6.74, 7.857], [8.636, 4.002, 6.74], [9.567, 0.873, 9.156], [3.779, 6.475, 10.288], [3.071, 0.876, 6.031], [10.462, 2.067, 8.499], [3.507, 5.948, 11.837], [2.605, 7.468, 9.643], [7.82, 6.936, 9.662], [5.657, 9.031, 15.718], [9.7, 5.318, 11.448], [10.052, 1.43, 11.644], [1.522, 7.971, 14.508], [7.814, 8.566, 13.724], [1.106, 8.886, 6.043], [5.892, 5.332, 13.068], [4.436, 5.568, 5.644], [0.708, 10.421, 5.583], [0.634, 2.867, 9.733], [4.964, 9.688, 5.643], [10.241, 6.297, 6.438], [1.336, 2.779, 5.54], [10.525, 8.21, 11.967], [4.296, 4.907, 12.801], [8.145, 10.212, 11.018], [3.573, 2.11, 11.63], [9.6, 0.181, 10.639], [10.526, 6.699, 11.409], [9.342, 4.88, 9.946], [2.011, 4.146, 6.172], [0.096, 9.388, 10.85], [1.316, 8.785, 7.669], [4.153, 4.334, 8.124], [2.019, 2.408, 11.897], [5.995, 3.208, 6.115], [0.04, 7.7, 5.66], [4.352, 5.691, 7.265], [6.14, 0.728, 14.144], [1.303, 8.338, 12.945], [7.597, 3.036, 6.009], [9.241, 5.176, 5.771], [3.027, 10.148, 9.321], [0.554, 2.691, 11.33], [7.367, 5.56, 13.637], [9.753, 3.099, 7.481], [8.401, 5.522, 12.41], [5.626, 4.54, 5.25], [3.855, 8.33, 7.564], [4.02, 8.399, 5.935], [4.667, 7.1, 5.198], [5.421, 1.825, 5.511], [1.115, 1.322, 7.69], [5.613, 10.301, 10.189], [2.792, 3.655, 7.525], [5.012, 0.698, 7.861], [2.661, 8.774, 8.587], [3.067, 4.83, 5.13], [3.984, 4.977, 18.578], [8.626, 5.834, 8.826], [5.376, 2.452, 16.17], [3.991, 2.309, 18.856], [2.589, 2.184, 23.627], [6.097, 5.625, 19.996], [4.286, 0.259, 19.377], [3.548, 4.84, 14.188], [7.839, 8.581, 23.2], [2.587, 5.995, 22.105], [0.838, 8.582, 23.203], [0.839, 3.331, 23.202], [7.839, 7.108, 21.812], [9.688, 8.66, 19.47], [0.838, 9.833, 21.618], [2.473, 3.503, 16.627], [0.839, 1.86, 21.813], [6.09, 7.436, 23.626], [0.839, 4.583, 21.62], [8.506, 1.644, 18.411], [9.586, 9.875, 23.574], [2.474, 6.482, 19.978], [2.379, 0.704, 20.119], [7.969, 5.313, 17.433], [9.588, 2.184, 23.626], [9.464, 0.666, 19.974], [4.339, 8.581, 23.204], [7.838, 1.858, 21.812], [4.983, 3.79, 19.642], [6.088, 5.995, 22.104], [7.905, 4.52, 14.787], [10.18, 0.662, 17.579], [3.747, 8.881, 19.123], [6.452, 7.914, 18.873], [2.588, 7.434, 23.629], [7.552, 7.036, 14.445], [6.088, 0.746, 22.102], [9.588, 7.434, 23.628], [6.265, 0.423, 19.976], [1.264, 8.633, 18.089], [4.336, 4.581, 21.621], [0.65, 7.087, 19.231], [7.838, 9.832, 21.617], [4.418, 7.01, 19.195], [4.336, 9.831, 21.619], [0.693, 9.11, 15.377], [2.586, 9.876, 23.577], [2.588, 0.746, 22.103], [0.839, 7.109, 21.814], [9.588, 0.746, 22.101], [6.088, 2.185, 23.627], [6.088, 4.627, 23.579], [3.503, 0.383, 15.29], [9.55, 6.005, 20.014], [7.838, 3.33, 23.203], [4.339, 1.859, 21.814], [4.214, 7.195, 17.26], [4.338, 7.107, 21.816], [7.836, 4.582, 21.62], [2.585, 4.626, 23.58], [8.073, 4.841, 19.364], [9.589, 5.995, 22.104], [7.76, 9.253, 19.553], [7.791, 10.163, 17.743], [5.574, 5.361, 16.141], [9.583, 9.518, 16.399], [3.485, 1.817, 16.662], [9.588, 4.624, 23.576], [8.934, 7.715, 16.76], [6.408, 0.484, 16.013], [6.089, 9.876, 23.576], [0.81, 10.314, 19.111], [6.79, 3.847, 16.393], [4.338, 3.33, 23.204], [3.099, 8.141, 14.833], [3.316, 5.409, 16.102], [1.443, 3.555, 19.052], [4.556, 9.79, 13.749], [6.716, 1.627, 11.833], [8.199, 9.647, 14.933], [9.175, 8.364, 12.879], [6.467, 7.31, 16.636], [4.051, 0.782, 12.367], [4.927, 0.253, 17.495], [0.994, 6.521, 15.022], [9.348, 3.345, 18.983], [6.732, 3.268, 18.721], [2.323, 0.491, 17.741], [9.783, 5.922, 16.14], [0.603, 5.79, 17.773], [3.322, 9.2, 16.774], [6.745, 8.502, 10.553], [7.911, 1.997, 16.517]]}, "run_times": ["melt and quench of 2 cells with the learned potential PET-MAD, 64 runs (163 atoms): 1,997 to 6,034 s each on 4 vCPUs (AMD EPYC, Intel Xeon).", "r²SCAN relaxation, 128 runs (163 atoms): 150 to 2,032 s each on 16 vCPUs (AMD EPYC, Intel Xeon).", "HSE06 single point, 4 runs (163 atoms): 460 to 1,134 s each on 16 vCPUs (AMD EPYC, Intel Xeon)."]}